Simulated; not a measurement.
{"formula": "RbAuBr2", "space_group": "R-3m", "property": "spin–orbit splittings at the band edges", "method": {"name": "r²SCAN with spin–orbit coupling", "program": "dft", "known_error": "In our tests on 11 semiconductors with no atom heavier than tellurium, r²SCAN's split-off energies were typically 5% under the measured ones (in Carrier and Wei, arXiv:cond-mat/0403409), while its gaps are usually too narrow, and its spin splittings have had only one test against measurement (Sakano et al., arXiv:1205.3005)."}, "notes": ["The bands, and so the gap, were made self-consistent with spin–orbit coupling, with no atom moved.", "The crystal has an inversion, which with time reversal keeps every level twofold, so no band's spins are split.", "Coordinates of k are in the reciprocal axes of the conventional cell.", "The remaining notes are on the crystal's structure and ground state.", "In our tests on compounds of Rh, Ir, Pd, Pt or Au with oxygen or a halogen, the gap in r²SCAN+rVV10 was typically 30 to 50% narrower than HSE06's, which may itself be too wide.", "With spin–orbit coupling a gap in r²SCAN+rVV10 is usually too narrow, so it needn't be nearer the real one than the gap without."], "structure": {"cell": {"a": 5.422, "c": 22.534}, "sites": [["Rb", "3a", 0, 0, 0], ["Au", "3b", 0, 0, 0.5], ["Br", "6c", 0, 0, 0.3938]], "relaxed_in": "r²SCAN+rVV10", "starting_structure": "a calculated one from the Alexandria database"}, "values": {"r²SCAN_gap_without_the_coupling_eV": 3.63, "r²SCAN_gap_with_the_coupling_eV": 3.32, "valence_top_at": "zone-boundary point k = (0, 0, 1.5)", "conduction_bottom_at": "Γ", "valence_spin_splitting_meV": 0, "valence_spin_splitting_coefficient_α_eV_Å": 0, "conduction_spin_splitting_meV": 0, "conduction_spin_splitting_coefficient_α_eV_Å": 0}, "ground_state": {"method": "r²SCAN+rVV10", "program": "dft", "energy_above_hull_meV_per_atom": 164, "magnetic_order": "none"}, "notes_on_the_results": {"notes": ["Without the coupling, neither edge is a threefold level that lies clear of the other bands, so no split-off energy is given."]}, "run_times": {"this_property": ["r²SCAN single point, 2 runs (4 atoms): 8 s (49 k-points) and 12 s (196 k-points) on 4 vCPUs (Intel Xeon).", "r²SCAN single point with band energies, 3 runs (4 atoms, 49 k-points): from 5 s (bands at 11 k-points) to 13 s (bands at 50 k-points) on 4 vCPUs (Intel Xeon), summing to 28 s.", "r²SCAN+SOC single point with band energies (4 atoms, 49 k-points, with a search for the band edges over many further k-points): 4 s on 16 vCPUs (Intel Xeon).", "Together these used 4.3 vCPU-minutes."]}}